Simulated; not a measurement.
{"material": "AlN with Zn on 8.33% of the cation sites and Hf on 8.33% of the cation sites, as a (0001) film at 0% biaxial strain", "series": ["AlN with 4 X on cation sites and 4 Hf on cation sites, in a cell of 48 formula units, as a film at 0% strain: the element X changes", "AlN with 4 Zn on cation sites and 4 X on cation sites, in a cell of 48 formula units, as a film at 0% strain: the element X changes", "AlN with n Zn on cation sites and n Hf on cation sites, in a cell of 48 formula units, as a film at 0% strain: the number n changes", "AlN with 4 Zn on cation sites and 4 Hf on cation sites, in a cell of 48 formula units, as a film: the strain changes"], "method": "Plane-wave PAW DFT in our DFT code, with static nuclei, in a neutral periodic cell of 48 formula units, Al40Zn4Hf4N48. Structures were searched with the learned potential PET-MAD, which also proposed the steps, and relaxed on r²SCAN+rVV10's forces at the k-point (¼, ¼, ¼). Values in r²SCAN, PBEsol and LDA are each relaxed again in that functional, on its own lattice, and HSE06's are single points on the r²SCAN+rVV10 structures. Energies, gaps and charges are taken on four k-points that include Γ, after a search for lower electronic states, which also tries spin in the main method, and in the others if the gap is narrow. A gap is between the last filled and the first empty level there, a defect's included. The smooth cutoff is centred at 570 eV, or 510 eV in HSE06. The film is a bulk cell with no surfaces, whose plane is held at this strain from the same composition's stress-free wurtzite phase (positive is tensile). Its height is free. The cations are in one fixed quasi-random arrangement. Coordinations are Hoppe's effective ones, with their weighted bond lengths. The layered structure is the wurtzite's own cell, relaxed with each column's mean buckling held at zero, so it needn't be a minimum. Two cells' levels are lined up by the mean electrostatic potential at their N atoms. There is no vibrational, surface or interface energy.", "known_errors": ["The checks against measurements give mean differences, for r²SCAN+rVV10 unless another method is named. Our marks were set beforehand. A value's is in brackets, and changes between compositions or stresses have to be within 50% of their size, with 80% going the right way.", "The lattice constant a, against AlScN and GaScN films: 0.8% off on 13 values (mark 1%); the changes are 31% off; 9 of 9 go the right way. This met our marks.", "The ratio c/a, against AlScN, AlBN, GaScN and ZnMgO films: 0.9% off on 20 values (mark 1.5%); the changes are 33% off; 12 of 12 go the right way. This met our marks.", "The HSE06 gap, against AlScN, AlBN, AlYN and ZnMgO films: 12% off on 13 values (mark 10%); the changes are 39% off; 7 of 8 go the right way. This missed our marks.", "The dopant's share past which rock salt is lower than wurtzite, against where it first appears in films: 33% off on 4 values (mark 25%). This missed our marks. It's 49% against 35 to 40% in AlScN, 37% against 58% in ZnMgO, and 19% against 30% in AlCrN.", "Other dopants weren't checked, nor the effects of vacancies or strain.", "VASP's r²SCAN+rVV10 differs by 1% on 7 energies (of 339 meV per formula unit on average).", "In undoped crystals, on 33 energies (of 350 meV per formula unit on average), the differences from the RPA are 3% for r²SCAN+rVV10, 5% for r²SCAN, 9% for PBEsol, 6% for LDA and 4% for HSE06.", "A doped cell's stress-free phases are searched twice, the second time harder. So a lower form may remain.", "Another quasi-random arrangement of the dopants changed 36 energies between phases by 5% on average, and 27 meV per formula unit at most."], "energy_over_the_wurtzite_phase_meV_per_formula_unit": {"layered hexagonal (held flat)": {"r²SCAN+rVV10": 357.8, "r²SCAN": 362.4, "PBEsol": 322.6, "LDA": 330.1, "HSE06": 357.8, "methods_agree_on_the_sign": "yes"}}, "lowest_of_these": {"r²SCAN+rVV10": "wurtzite", "r²SCAN": "wurtzite", "PBEsol": "wurtzite", "LDA": "wurtzite", "HSE06": "wurtzite"}, "changes": {"from": "AlN with Zn on 8.33% of the cation sites and Hf on 8.33% of the cation sites, stress-free", "the layered hexagonal (held flat) phase's energy over the wurtzite phase's, in meV per formula unit": {"r²SCAN+rVV10": 172.0, "r²SCAN": 166.6, "PBEsol": 169.0, "LDA": 178.6, "HSE06": 174.4, "methods_agree_on_the_sign": "yes"}, "the wurtzite phase's gap, in eV": {"r²SCAN+rVV10": 0.0, "r²SCAN": 0.0, "PBEsol": 0.0, "LDA": 0.0, "HSE06": 0.0, "methods_agree_on_the_sign": "too close to tell"}, "the wurtzite phase's last filled and first empty levels, in eV": {"HSE06": [0.0, 0.0]}}, "phases": {"wurtzite": {"search": "PET-MAD relaxed 17 starts, of which 17 kept this phase, and r²SCAN+rVV10 refined 1.", "r²SCAN+rVV10": {"a_A": 3.162, "c_A": 5.007, "c_over_a": 1.584, "mean_u": 0.3852, "least_and_most_buckling_of_a_column_A": [0.34, 0.64], "volume_per_cation_site_A3": 21.67, "by_element": {"Al": {"coordination": 4.0, "bond_A": 1.894, "bader_charge_e": 2.5}, "Zn": {"coordination": 3.9, "bond_A": 2.035, "bader_charge_e": 1.09}, "Hf": {"coordination": 4.0, "bond_A": 2.037, "bader_charge_e": 2.33}, "N": {"coordination": 3.9, "bond_A": 1.911, "bader_charge_e": -2.37}}, "mean_stress_in_the_plane_GPa": 0.0}, "r²SCAN": {"a_A": 3.166, "c_A": 5.016}, "PBEsol": {"a_A": 3.169, "c_A": 5.011}, "LDA": {"a_A": 3.143, "c_A": 4.97}, "gap_eV": {"r²SCAN+rVV10": 2.91, "r²SCAN": 2.94, "PBEsol": 2.51, "LDA": 2.49, "HSE06": 3.74}}, "layered hexagonal (held flat)": {"r²SCAN+rVV10": {"a_A": 3.162, "c_A": 4.525, "c_over_a": 1.431, "mean_u": 0.5, "least_and_most_buckling_of_a_column_A": [0.0, 0.0], "volume_per_cation_site_A3": 19.59, "by_element": {"Al": {"coordination": 3.5, "bond_A": 1.832, "bader_charge_e": 2.52}, "Zn": {"coordination": 3.4, "bond_A": 1.938, "bader_charge_e": 1.12}, "Hf": {"coordination": 4.2, "bond_A": 2.008, "bader_charge_e": 2.33}, "N": {"coordination": 3.5, "bond_A": 1.849, "bader_charge_e": -2.39}}, "mean_stress_in_the_plane_GPa": -28.5}, "r²SCAN": {"a_A": 3.166, "c_A": 4.544}, "PBEsol": {"a_A": 3.169, "c_A": 4.52}, "LDA": {"a_A": 3.143, "c_A": 4.471}, "gap_eV": {"r²SCAN+rVV10": 2.52, "r²SCAN": 2.56, "PBEsol": 2.08, "LDA": 2.03, "HSE06": 3.26}, "last_filled_and_first_empty_levels'_shifts_from_the_wurtzite_phase_eV": {"HSE06": [0.97, 0.5]}}}, "r²SCAN+rVV10_structure_of_the_wurtzite_phase": {"cell_A": [[9.485, 0.0, 0.0], [0.0, 10.952, 0.0], [0.0, 0.0, 10.014]], "fractional_positions": {"Al": "0.9992 0.9999 0.9982; 0.1658 0.2467 0.9985; 0.0019 0.1614 0.2510; 0.1651 0.4079 0.2494; 0.9996 0.9991 0.5019; 0.1644 0.2444 0.5023; 0.0001 0.1654 0.7499; 0.1638 0.4125 0.7536; 0.0049 0.5026 0.9945; 0.1603 0.7556 0.9944; 0.0019 0.6727 0.2541; 0.1637 0.9252 0.2516; 0.9976 0.5007 0.5079; 0.1623 0.7584 0.5046; 0.0004 0.6681 0.7497; 0.1658 0.9198 0.7507; 0.3330 0.0006 0.9967; 0.5011 0.2472 0.9987; 0.3321 0.1666 0.2499; 0.5002 0.4028 0.2474; 0.5028 0.2426 0.5018; 0.3341 0.1644 0.7504; 0.3326 0.4925 0.9981; 0.4997 0.7561 0.9894; 0.4998 0.9295 0.2542; 0.5011 0.7589 0.5093; 0.4993 0.9205 0.7508; 0.8324 0.2443 0.9933; 0.6660 0.1594 0.2517; 0.6686 0.9986 0.5009; 0.8336 0.2452 0.5057; 0.6652 0.1649 0.7503; 0.8344 0.4156 0.7544; 0.6624 0.4984 0.9892; 0.8380 0.7536 0.9930; 0.8365 0.9232 0.2522; 0.6713 0.4979 0.5119; 0.8366 0.7529 0.5075; 0.6685 0.6688 0.7513; 0.8343 0.9185 0.7509", "Zn": "0.3320 0.0025 0.5031; 0.5015 0.4097 0.7533; 0.3312 0.6710 0.7564; 0.6671 0.9999 0.0000", "Hf": "0.3277 0.6699 0.2268; 0.3345 0.4973 0.4992; 0.8372 0.4126 0.2429; 0.6683 0.6735 0.2471", "N": "0.9994 0.0023 0.1892; 0.1623 0.2471 0.1895; 0.9979 0.1653 0.4411; 0.1519 0.4114 0.4386; 0.9991 0.0023 0.6907; 0.1652 0.2486 0.6921; 0.0003 0.1660 0.9398; 0.1654 0.4137 0.9437; 0.0136 0.5085 0.1876; 0.1511 0.7624 0.1868; 0.9991 0.6646 0.4432; 0.1550 0.9150 0.4364; 0.9999 0.4993 0.6963; 0.1561 0.7568 0.6911; 0.0006 0.6657 0.9395; 0.1651 0.9189 0.9420; 0.3312 0.0023 0.1907; 0.5028 0.2420 0.1909; 0.3322 0.1812 0.4354; 0.5173 0.4106 0.4377; 0.3311 0.0000 0.7032; 0.4998 0.2373 0.6868; 0.3324 0.1682 0.9429; 0.4979 0.4147 0.9556; 0.3330 0.4832 0.1990; 0.5018 0.7682 0.1828; 0.3334 0.6788 0.4381; 0.5100 0.9141 0.4394; 0.3221 0.4961 0.6955; 0.5090 0.7546 0.6947; 0.3300 0.6639 0.9768; 0.4902 0.9149 0.9372; 0.6696 0.9983 0.2031; 0.8342 0.2370 0.1868; 0.6708 0.1654 0.4417; 0.8348 0.4153 0.4474; 0.6694 0.9997 0.6909; 0.8344 0.2508 0.6940; 0.6663 0.1763 0.9364; 0.8360 0.4170 0.9506; 0.6562 0.4964 0.1844; 0.8453 0.7570 0.1871; 0.6678 0.6653 0.4507; 0.8353 0.9146 0.4428; 0.6780 0.5047 0.6968; 0.8346 0.7507 0.6945; 0.6677 0.6676 0.9472; 0.8443 0.9129 0.9370"}}, "run_times": ["one phase's search with PET-MAD, and its r²SCAN+rVV10 relaxations in our DFT code (96 atoms): 215 s on 4 vCPUs (AMD EPYC).", "one phase's search with PET-MAD, and its r²SCAN+rVV10 relaxations in our DFT code (96 atoms): 157 s on 8 vCPUs (AMD EPYC).", "one phase's r²SCAN+rVV10 relaxations in our DFT code as a clamped film, with starts and steps from PET-MAD (96 atoms): 284 s on 8 vCPUs (Intel Xeon).", "one route's r²SCAN+rVV10 relaxations and elastic bands in our DFT code, with starts and steps from PET-MAD (96 atoms): 569 s on 8 vCPUs (AMD EPYC 9755).", "r²SCAN+rVV10 single points in our DFT code, with a search for lower electronic states and Bader charges (96 atoms): 435 s on 8 vCPUs (AMD EPYC 9755).", "the phases, bands and saddle relaxed again in r²SCAN, in our DFT code, with steps from PET-MAD (96 atoms): 484 s on 8 vCPUs (AMD EPYC 9755).", "r²SCAN single points in our DFT code, with a search for lower electronic states (96 atoms): 209 s on 8 vCPUs (AMD EPYC 9755).", "the phases, bands and saddle relaxed again in PBEsol, in our DFT code, with steps from PET-MAD (96 atoms): 371 s on 8 vCPUs (AMD EPYC 9755).", "PBEsol single points in our DFT code, with a search for lower electronic states (96 atoms): 74 s on 8 vCPUs (AMD EPYC 9755).", "the phases, bands and saddle relaxed again in LDA, in our DFT code, with steps from PET-MAD (96 atoms): 353 s on 8 vCPUs (AMD EPYC 9755).", "LDA single points in our DFT code, with a search for lower electronic states (96 atoms): 41 s on 8 vCPUs (AMD EPYC 9755).", "HSE06 single points in our DFT code, with a search for lower electronic states (96 atoms): 26 s on one H100."]}